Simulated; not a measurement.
{"fragment": "CO", "formula": "CO", "covered_by": "CO*, 6 in the cell, or 5.8 a nm²", "face": "Ir(111)", "about": "Part of a network of reactions for the thermal atomic layer deposition of Ir on itself. The slab was cut from the crystal at rev-vdW-DF2's lattice (a = 3.859 Å), and is 11.1 Å thick, with its lowest 67% of atoms held. In rev-vdW-DF2's tests of this slab with Cl, CO and an adatom, a finer k-mesh than the energies' moved an energy of adsorption by up to 0.02 eV (1.0%), a wider cell (where the site was the same) by 0.05 eV (2.3%), and more held layers by 0.06 eV (2.9%), where the percentages are of those energies' mean size.", "method": "Plane-wave PAW DFT in our DFT code. rev-vdW-DF2 made the structures and vibrations, from starts that learned potentials proposed, and r²SCAN+rVV10, optB88-vdW and RPBE are single points on those structures. optB88-vdW is close kin to rev-vdW-DF2, so their agreement shows little. RPBE has no dispersion, so it binds large fragments too weakly, to the slab and to each other. A star marks what is adsorbed. Energies are electronic, with no zero-point energy unless they say so. PET-MAD ran with D3 dispersion. The slab is Ir96, with its lowest 64 atoms held, in a cell of 1.03 nm² by 27.5 Å, with a dipole correction. Its k-mesh is 2×2 shifted for structures and 3×3 shifted for energies, which are extrapolated from a Gaussian smearing of 0.2 eV. Each energy had a search for lower electronic states. rev-vdW-DF2's also tested for a magnet, and the other methods have spin only where it found one. In a bond or a structure the slab's atoms are marked (s) and the layer's (l), and z is from the slab's highest atom under the layer alone. Atoms count as bonded within 1.22 times the sum of their covalent radii plus 0.1 Å, and hollows of different stacking aren't told apart. Wavenumbers are with the slab held still, so by the reduced mass the stretch of a bond to one of its atoms is too low, by up to about half where that atom is much the lighter. The layer is held still too, so the stretch of a heavy atom's bond to one of its light atoms can be several times too low. The layer's copies are spectators, and whatever the equation names is added to them. Every structure has that same count, which stay whole on the slab but are arranged anew, and its energy is taken against the layer alone, as its own search arranged it, which needn't be the lowest way. What is added can squeeze the spectators into the rest of a small cell, which can cost more than on a wide face at this coverage. Only a metal atom that is added, bare or in a complex, may bond to spectators, and not if one of its ligands is their like. Any other bond to one counts as another species, and so as another step. Whether such a layer would form, or last at a process's temperature, isn't tested here.", "the_layer_alone_in_rev-vdW-DF2": {"copies_by_their_bonds": {"C to 1 Ir": 6}}, "known_errors": ["Against 9 binding energies of H, O and small molecules on Ru, Rh and Ir, derived from measurements, the mean absolute error was 0.33 eV (29% of the mean size) in rev-vdW-DF2, 0.49 (43%) in r²SCAN+rVV10, 0.33 (29%) in optB88-vdW and 0.29 (25%) in RPBE. In rev-vdW-DF2, all of them were too strong. RPBE's error is mostly that of NH₃ and two alkanes, which it binds too weakly or not at all. In rev-vdW-DF2, 7 differences between them of over 0.2 eV (0.61 on average) were 25% off, and 100% had the right sign. So rev-vdW-DF2 missed our pass mark (0.2 eV and 25%, with differences under 50% off and 85% right in sign). Trends between faces are barely tested. No measured case had a halogen, a precursor or a large ligand, or was on Mo or a compound.", "That check is of clean faces. Among spectators only two values were checked, water's binding among O on Ru and CO's barrier to burning among O on Rh (with 0.44 of a layer, against the measured 0.5), and the mean absolute error was 0.18 eV (20% of the mean size) in rev-vdW-DF2, 0.33 (37%) in r²SCAN+rVV10, 0.18 (21%) in optB88-vdW and 0.27 (30%) in RPBE. These are too few for a pass.", "A lower arrangement may exist. A fragment that is no step's reactant has seldom had such a start.", "Of 161 random states and tops on covered faces, a search twice as long from another seed found one lower by over 0.1 eV for 29 (18%), by 1.12 eV at most, and only a higher one for 25. It found one for 1 of the 2 that had none.", "In 14 random cases with no spin in the narrower cells, VASP's r²SCAN+rVV10 gave the saddles' heights over their two ends within 0.008 eV of this program's on average (1.0% of their mean size), and 0.04 eV at worst."], "search": "The learned potential PET-MAD relaxed 56 starts, and then 32 changes to the lowest. Another learned potential relaxed the lowest again. DFT relaxed 4 of the proposed structures.", "reaction": "CO(g) → CO*", "its_energy_eV": {"covered": {"rev-vdW-DF2": -1.96, "r²SCAN+rVV10": -2.19, "optB88-vdW": -1.93, "RPBE": -1.43, "range": "0.76 eV, 40% of their mean size (0.26 eV without RPBE)", "signs": "agree"}, "clean": {"rev-vdW-DF2": -2.18, "r²SCAN+rVV10": -2.43, "optB88-vdW": -2.13, "RPBE": -1.8}}, "rise_from_the_clean_face_eV": {"rev-vdW-DF2": 0.22, "r²SCAN+rVV10": 0.24, "optB88-vdW": 0.21, "RPBE": 0.37, "range": "0.16 eV, 62% of their mean size (0.03 eV without RPBE)", "signs": "agree"}, "in_rev-vdW-DF2": {"bonded": "C to 1 Ir", "bonded_on_the_clean_face": "C to 1 Ir", "bonds_to_the_slab_Å": {"C1–Ir(s)": [1.85]}, "own_bonds_Å": {"C1–O2": 1.16}, "bader_charge_e": -0.12, "bader_charges_e": {"C1": 0.96, "O2": -1.08}, "work_function_eV": {"the_layer_alone": 6.11, "with_it": 6.18}, "wavenumbers_cm-1": "66 80 449 458 487 1996", "to_the_nearest_spectators_Å": ["C1–C(l) 3.19", "C1–C(l) 3.20", "C1–C(l) 4.45"], "structure_Å": "C1 0.00 0.00 1.82; O2 0.13 0.07 2.96; Ir(s) -0.20 -0.11 -0.02; C(l) -1.60 -2.77 1.82; C(l) -3.20 0.00 1.83; C(l) 0.01 4.45 1.83"}, "run_times": ["a search for a fragment's layers with the learned potential PET-MAD (136 atoms): 3,047 s on 16 vCPUs (AMD EPYC).", "anneals by molecular dynamics, and relaxations with a learned potential, and not DFT (108 atoms): 97 s on one shared H100.", "relaxations with a learned potential, and not DFT, 2 runs (108 to 110 atoms): 1 to 2 s each on one shared H100.", "rev-vdW-DF2 relaxation of a slab in our DFT code, 9 runs (108 to 110 atoms): 93 to 199 s each on 16 vCPUs (AMD EPYC, Intel Xeon).", "rev-vdW-DF2 single point on a slab in our DFT code, with a search for lower electronic states, 3 runs (108 to 110 atoms): 54 to 1,334 s each on 16 vCPUs (AMD EPYC, Intel Xeon).", "a search for a fragment's poses with the learned potential PET-MAD (98 atoms): 158 s on 16 vCPUs (AMD EPYC).", "a search for a fragment's poses among spectators with the learned potential PET-MAD (110 atoms): 204 s on 16 vCPUs (AMD EPYC).", "r²SCAN+rVV10 single point on a slab in our DFT code, with a search for lower electronic states, 2 runs (108 to 110 atoms): 230 to 254 s each on 16 vCPUs (AMD EPYC).", "optB88-vdW single point on a slab in our DFT code, with a search for lower electronic states, 2 runs (108 to 110 atoms): 79 to 118 s each on 16 vCPUs (AMD EPYC, Intel Xeon).", "RPBE single point on a slab in our DFT code, with a search for lower electronic states, 2 runs (108 to 110 atoms): 45 to 83 s each on 16 vCPUs (AMD EPYC).", "rev-vdW-DF2 force constants of an adsorbate by finite differences in our DFT code (110 atoms): 624 s on 16 vCPUs (Intel Xeon)."]}